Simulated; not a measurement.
{"title": "Dissociative adsorption, on bare Ru(0001): AlCl₃ monomer dissociates at its bond to Cl", "sort": "dissociative adsorption", "process": "Steps of this sort occur in chemical vapour and atomic layer deposition. These molecules and this surface are one of many combinations that were calculated for comparison, and need not be a working process.", "equation": "AlCl₃ → AlCl₂* + Cl*", "notation": "A star marks what is bound to the surface. AlCl₃ arrives as a monomer. Such compounds can form dimers or chains, and the energies leave out what it takes to part those.", "surface": "bare Ru(0001)", "molecules": ["AlCl₃, aluminium trichloride"], "series": [{"series": "on several surfaces: AlCl₃ monomer dissociates at its bond to Cl", "what_changes": "the surface", "here": "bare Ru(0001)"}, {"series": "on bare Ru(0001): MCl₃ dissociates at its bond to Cl", "what_changes": "the central atom M", "here": "Al (monomer)"}, {"series": "on bare Ru(0001): AlL₃ dissociates at its bond to L", "what_changes": "the ligand L", "here": "Cl (monomer)"}], "method": {"slab": "The slab was cut from the bulk crystal, with 4 atomic layers. The lowest 2 are held at the bulk's places. The cell has r²SCAN+rVV10's own lattice constants. For this record DFT relaxed all but the 32 held atoms of the slab's 64 (Ru₆₄), in a periodic cell of 10.79 by 10.79 Å at 120° (1.01 nm²) that is 22.5 Å high.", "dft": "Plane-wave PAW DFT in our DFT code, with a cutoff of 510 eV (around which the plane waves fade out), a 3×3 mesh of k-points shifted from Γ by 0.5 and 0.5 of a step, Gaussian smearing of 0.2 eV and a dipole correction. Each gas is one molecule in a box, at the same cutoff. Structures were converged on r²SCAN+rVV10's own forces, to 0.03 eV/Å unless a doubt says otherwise, by our optimiser, in which a learned potential only chooses the next point. Each energy is then a single point with a search for lower electronic states, magnetic ones included. The values in rev-vdW-DF2 and RPBE are such single points on r²SCAN+rVV10's structures, and not those methods' own minima or saddles. RPBE has no dispersion term, so can put a state that dispersion binds, as it does a large adsorbed molecule, far too high.", "search": "Paths were searched with the potential PET-MAD (PET-MAD-S 1.6, learned from r²SCAN without spin), with D3(BJ) added. From 6 choices of reacting atoms it relaxed 224 poses with the bonds half made, tried to climb from 32 of them to saddles, and drove the bonds from 20 other starts, and found 39 paths, repeats included. The choices were of these sorts: over one Ru atom; with the molecule's Al brought to a Ru atom bonded to nine Ru, and its Cl to a Ru atom bonded to nine Ru. A second learned potential made 166 further searches for saddles and relaxed 200 poses of the adsorbed gas. 6 of the lowest paths were then tried in DFT. The record gives one that runs downhill from the gas if there is one, and otherwise the lowest, preferring those without side reactions. Each saddle has a negative curvature in DFT, and was followed down on both sides. A lower path, or another reaction altogether, may exist. Any barrier between the gas and the path's start wasn't searched for in DFT.", "zero_point_terms": "They are harmonic, from the vibrations of 6 atoms at and around the reacting bonds, with all the others held. Each is for r²SCAN+rVV10's own states, and needn't suit a method whose value is between others.", "warnings": "The optimiser's points go through the program's interface for dynamics, which can warn of a trajectory's energy whenever the search jumps to an unrelated structure. A real change of electronic state at a given structure shows against its single point, and is then listed as a doubt."}, "known_errors": ["This sort of step missed our check against measurements. Against 10 barriers from the gas to the dissociation of H₂, CH₄ and NH₃ on elemental metals, derived from experiments, r²SCAN+rVV10 was off by 0.34 eV on average (55% of their mean size), and too low in 9. Of 24 differences over 0.3 eV between those cases, r²SCAN+rVV10 had the right sign in 24, and was off by 0.26 eV (35%) on average. Most of the references are for a rigid face, where ours relaxes. That of H₂ on Ru is on the way in from the gas, where ours is a later saddle. No precursor was checked.", "In 97 random steps of this kind, searched with one potential, a second search with twice the tries found a path more than 0.1 eV lower, or one with no barrier, in 16, where barriers averaged 0.9 eV. Three slower ones hadn't ended, and neither search can find a mechanism that wasn't among its routes.", "On our structures, mostly of non-metals, VASP's single points repeated 133 of r²SCAN+rVV10's barriers to 0.008 eV on average (1% of their mean size), and 159 reaction energies to 0.012 eV (1%). A finer k-mesh moved such values by under 0.01 eV on average (under 1%), and by 0.17 eV at most.", "Energies are electronic ones, extrapolated to no smearing, with no zero-point, thermal or entropy terms and no spin–orbit coupling. They hold for this slab and coverage, and the slab's size wasn't varied for this case."], "doubts": ["Some of these results are doubtful; see the notes after them."], "reacting_bonds": {"site_and_mechanism": "with the molecule's Al brought to a Ru atom bonded to nine Ru, and its Cl to a Ru atom bonded to nine Ru", "bonds_to_break": ["Al65–Cl66"], "pairs_that_the_search_drew_together": ["Al65–Ru51", "Cl66–Ru56"]}, "outcome": "One saddle was found on the path.", "values": [{"quantity": "barrier", "definition": "The energy of the saddle less that of the path's start.", "eV": {"r²SCAN+rVV10": 0.03, "rev-vdW-DF2": 0.04, "RPBE": 0.07}, "agreement": "The slab's 2 methods with dispersion span 0.01 eV.", "zero_point_term_to_add_eV": {"r²SCAN+rVV10": -0.01}}, {"quantity": "saddle's energy from the gas", "definition": "The energy of the saddle less that of the reactants apart. It's negative where the saddle lies below the gas's level.", "eV": {"r²SCAN+rVV10": -2.6, "rev-vdW-DF2": -2.24, "RPBE": -1.03}, "agreement": "The slab's 2 methods with dispersion agree on the sign, and span 0.36 eV, or 14% of r²SCAN+rVV10's value. RPBE, without dispersion, has the same sign as r²SCAN+rVV10.", "zero_point_term_to_add_eV": {"r²SCAN+rVV10": 0.0}}, {"quantity": "reverse barrier", "definition": "The energy of the saddle less that of the path's end.", "eV": {"r²SCAN+rVV10": 0.31, "rev-vdW-DF2": 0.32, "RPBE": 0.21}, "agreement": "The slab's 2 methods with dispersion span 0.01 eV, or 3% of r²SCAN+rVV10's value.", "zero_point_term_to_add_eV": {"r²SCAN+rVV10": -0.01}}, {"quantity": "adsorption energy", "definition": "The energy of the path's start less that of the reactants apart. It's negative where the gas binds, before it reacts. Only places near the reacting sites were searched.", "eV": {"r²SCAN+rVV10": -2.63, "rev-vdW-DF2": -2.28, "RPBE": -1.1}, "agreement": "The slab's 2 methods with dispersion agree on the sign, and span 0.35 eV, or 13% of r²SCAN+rVV10's value. RPBE, without dispersion, has the same sign as r²SCAN+rVV10.", "zero_point_term_to_add_eV": {"r²SCAN+rVV10": 0.01}}, {"quantity": "reaction energy", "definition": "The energy of the path's end less that of the reactants apart. It's negative where the step releases energy. The product is the minimum in which this path ends, and may not be the lowest.", "eV": {"r²SCAN+rVV10": -2.91, "rev-vdW-DF2": -2.57, "RPBE": -1.24}, "agreement": "The slab's 2 methods with dispersion agree on the sign, and span 0.34 eV, or 12% of r²SCAN+rVV10's value. RPBE, without dispersion, has the same sign as r²SCAN+rVV10.", "zero_point_term_to_add_eV": {"r²SCAN+rVV10": 0.01}}, {"quantity": "reaction energy to the lowest product found", "definition": "The same equation's energy, to the lowest product of a separate search over sites and conformers, which a learned potential proposed and DFT relaxed. No path to that product was calculated. This case's series take this value. Its route or site, before it relaxed: with the molecule's Al brought to a Ru atom bonded to nine Ru, and its Cl to a Ru atom bonded to nine Ru. In it Al65 is bonded to Cl68, Cl67, Ru54, Ru50 and Ru55; Cl66 is bonded to Ru63, Ru62 and Ru51.", "eV": {"r²SCAN+rVV10": -2.97, "rev-vdW-DF2": -2.64, "RPBE": -1.35}, "agreement": "The slab's 2 methods with dispersion agree on the sign, and span 0.33 eV, or 11% of r²SCAN+rVV10's value. RPBE, without dispersion, has the same sign as r²SCAN+rVV10."}], "rate_constants": {"about": "log₁₀ of rates in s⁻¹ over one saddle at one site, by harmonic transition-state theory. Each takes its method's energies, and r²SCAN+rVV10's quantum vibrations of the atoms that the zero-point terms cover, with those under 50 cm⁻¹ raised to that. The spread is that of the methods with dispersion. It isn't the whole error, since tunnelling, other paths, anharmonic motion and the other atoms' entropy are left out. None is given where a barrier is too low for the theory, or from a molecule that the method binds by under 3kT. They haven't been checked against measurements, and aren't rates of growth or etching.", "tables": [{"of": "Backwards from the path's end over the saddle.", "rates": [{"celsius": 100, "log10_per_second": {"r²SCAN+rVV10": 8.3, "rev-vdW-DF2": 8.2, "RPBE": 9.7}, "spread_in_decades": 0.1}, {"celsius": 200, "log10_per_second": {"r²SCAN+rVV10": 9.2, "rev-vdW-DF2": 9.1, "RPBE": 10.3}, "spread_in_decades": 0.1}, {"celsius": 300, "log10_per_second": {"r²SCAN+rVV10": 9.8, "rev-vdW-DF2": 9.7, "RPBE": 10.7}, "spread_in_decades": 0.1}, {"celsius": 400, "log10_per_second": {"r²SCAN+rVV10": 10.2, "rev-vdW-DF2": 10.1, "RPBE": 11.0}, "spread_in_decades": 0.1}]}]}, "notes": ["In the potential, 4 of the 39 paths that were found reached the product with no saddle."], "states": {"about": "All of these are r²SCAN+rVV10's, unless a key names another method. An atom's number is its place in the cell, and a bonded neighbour is any atom within about 1.3 times the sum of the covalent radii, which at a saddle can be a mere contact. Energies count from the surface before the step, with any arriving gas far away. An imaginary wavenumber is from DFT's curvature along a direction that the optimiser's model gave, so its size is a lower limit. Where a molecule has no bound empty level, its LUMO is a state of its box. A d band's centre is taken from 10 eV below the Fermi level to 5 eV above. The dipole is the whole cell's, and is positive where its positive end is on top.", "in_order": [{"state": "the surface before the step", "is": "a minimum", "bonded_neighbours_Å": {"Ru51": "9 Ru at 2.57 to 2.70", "Ru56": "9 Ru at 2.57 to 2.70"}, "bader_charges_e": {"Ru51": -0.06, "Ru56": -0.06}, "work_function_eV": 5.15, "d_band_centres_from_the_fermi_level_eV": {"Ru51": -1.65, "Ru56": -1.65}, "dipole_e_Å": 0.02}, {"state": "the arriving gas", "is": "a molecule of AlCl₃", "lengths_Å": {"Al65–Cl66": 2.07}, "bonded_neighbours_Å": {"Al65": "Cl67 2.07, Cl68 2.07, Cl66 2.07", "Cl66": "Al65 2.07"}, "bader_charges_e": {"Al65": 2.44, "Cl66": -0.81}, "homo_lumo_gap_eV": {"r²SCAN+rVV10": 6.51}}, {"state": "the path's start", "is": "a minimum", "energy_eV": -2.63, "lengths_Å": {"Al65–Cl66": 2.27, "Al65–Ru51": 2.95, "Cl66–Ru56": 3.47}, "bonded_neighbours_Å": {"Ru51": "Cl66 2.47, 9 Ru at 2.59 to 2.76, Al65 2.95", "Ru56": "9 Ru at 2.54 to 2.72", "Al65": "Cl67 2.11, Cl66 2.27, Cl68 2.27, Ru62 2.49, Ru51 2.95, Ru63 2.96", "Cl66": "Al65 2.27, Ru51 2.47"}, "bader_charges_e": {"Ru51": 0.07, "Ru56": -0.02, "Al65": 2.29, "Cl66": -0.7, "sum over the atoms from the gas": 0.07}, "work_function_eV": 5.64, "dipole_e_Å": -0.27, "other_bonds_since_the_reactants": "Ru51–Cl66, Ru62–Al65, Ru63–Al65 and Ru63–Cl68 formed"}, {"state": "the saddle", "is": "a saddle", "energy_eV": -2.6, "lengths_Å": {"Al65–Cl66": 2.37, "Al65–Ru51": 2.74, "Cl66–Ru56": 3.04}, "imaginary_wavenumber_per_cm": 42, "bonded_neighbours_Å": {"Ru51": "Cl66 2.45, 9 Ru at 2.59 to 2.77, Al65 2.74", "Ru56": "9 Ru at 2.54 to 2.74", "Al65": "Cl67 2.10, Cl68 2.26, Cl66 2.37, Ru62 2.53, Ru51 2.74, Ru63 2.88", "Cl66": "Al65 2.37, Ru51 2.45"}, "bader_charges_e": {"Ru51": -0.03, "Ru56": 0.01, "Al65": 2.25, "Cl66": -0.67, "sum over the atoms from the gas": 0.06}, "work_function_eV": 5.58, "dipole_e_Å": -0.23, "other_bonds_since_the_reactants": "Ru62–Al65, Ru63–Al65 and Ru63–Cl68 formed"}, {"state": "the path's end", "is": "a minimum", "energy_eV": -2.91, "lengths_Å": {"Al65–Cl66": 3.18, "Al65–Ru51": 2.74, "Cl66–Ru56": 2.44}, "bonded_neighbours_Å": {"Ru51": "Cl66 2.47, 9 Ru at 2.62 to 2.76, Al65 2.74", "Ru56": "Cl66 2.44, 9 Ru at 2.57 to 2.74", "Al65": "Cl67 2.10, Cl68 2.25, Ru62 2.42, Ru51 2.74, Ru63 2.93", "Cl66": "Ru56 2.44, Ru51 2.47, Ru52 2.49"}, "bader_charges_e": {"Ru51": -0.11, "Ru56": 0.08, "Al65": 2.12, "Cl66": -0.48, "sum over the atoms from the gas": 0.09}, "work_function_eV": 5.45, "dipole_e_Å": -0.17, "other_bonds_since_the_reactants": "Ru51–Cl66, Ru52–Cl66, Ru62–Al65, Ru63–Al65 and Ru63–Cl68 formed"}]}, "structures": {"about": "Positions in Å of the reacting groups and the atoms that hold them, with the vacuum along +z. The slab is periodic in its plane, so two bonded atoms may be printed a cell apart. The minima and saddles are r²SCAN+rVV10's.", "the path's start": "Ru51 -1.32 5.46 12.34; Ru52 -2.70 7.83 12.29; Ru56 0.02 7.82 12.30; Ru62 -2.70 3.09 12.30; Ru63 -4.08 5.46 12.34; Al65 -2.69 4.11 14.57; Cl66 -1.01 5.62 14.78; Cl67 -2.67 2.89 16.28; Cl68 -4.42 5.57 14.78", "the saddle": "Ru51 -1.32 5.47 12.33; Ru52 -2.71 7.82 12.30; Ru56 0.02 7.80 12.30; Ru62 -2.69 3.10 12.31; Ru63 -4.10 5.46 12.34; Al65 -2.55 4.35 14.50; Cl66 -1.16 6.26 14.64; Cl67 -2.11 3.27 16.25; Cl68 -4.47 5.52 14.79", "the path's end": "Ru51 -1.33 5.47 12.36; Ru52 -2.69 7.82 12.31; Ru56 0.00 7.80 12.30; Ru62 -2.70 3.07 12.29; Ru63 -4.09 5.45 12.35; Al65 -2.51 4.14 14.44; Cl66 -1.29 7.08 14.24; Cl67 -1.53 3.81 16.26; Cl68 -4.32 5.43 14.83"}, "notes_on_the_results": {"doubts": ["One of the potential's lowest adsorbed complexes reacted as DFT relaxed it, by this step or another, so there may be a way with no barrier, or a deeper well before the saddle."]}, "run_times": ["search for the step's paths with the learned potential PET-MAD and D3(BJ) (68 atoms): 1,025 s on 16 vCPUs (AMD EPYC).", "first guesses at the step's saddles with the learned potential PET-MAD and D3(BJ) (68 atoms): 336 s on 16 vCPUs (AMD EPYC).", "searches for saddles and their ends with a learned potential, and not DFT, 3 runs (68 atoms): 15 to 85 s each on one shared H100.", "turning groups about their bonds, with no energies: 1 s on 4 vCPUs (AMD EPYC).", "relaxations with a learned potential, and not DFT, 2 runs (68 atoms): 14 to 32 s each on one shared H100.", "checks of the proposed structures with the learned potential PET-MAD and D3(BJ), 2 runs (68 atoms): 30 to 70 s each on 8 vCPUs (AMD EPYC).", "r²SCAN+rVV10 relaxation in our DFT code, with the learned potential PET-MAD choosing the steps, 9 runs (64 to 68 atoms): 63 to 499 s each on 16 vCPUs (AMD EPYC, Intel Xeon).", "r²SCAN+rVV10 single point in our DFT code, with a search for lower electronic states, 12 runs (64 to 68 atoms): 371 to 808 s each on 16 vCPUs (AMD EPYC).", "r²SCAN+rVV10 relaxation of a molecule in our DFT code, with the learned potential PET-MAD choosing the steps (4 atoms): 19 s on 8 vCPUs (AMD EPYC).", "r²SCAN+rVV10 single point of a molecule in our DFT code, with a search for lower electronic states (4 atoms): 19 s on 8 vCPUs (AMD EPYC).", "r²SCAN+rVV10 search for saddles and their ends in our DFT code, with the learned potential PET-MAD choosing the steps (68 atoms): 2,604 s on 16 vCPUs (AMD EPYC).", "search for the lowest product with the learned potential PET-MAD and D3(BJ) (68 atoms): 151 s on 16 vCPUs (AMD EPYC).", "rev-vdW-DF2 single point in our DFT code, with a search for lower electronic states, 2 runs (64 to 68 atoms): 184 to 344 s each on 16 vCPUs (AMD EPYC).", "RPBE single point in our DFT code, with a search for lower electronic states, 2 runs (64 to 68 atoms): 156 to 195 s each on 16 vCPUs (AMD EPYC).", "rev-vdW-DF2 single point of a molecule in our DFT code, with a search for lower electronic states (4 atoms): 13 s on 8 vCPUs (AMD EPYC).", "RPBE single point of a molecule in our DFT code, with a search for lower electronic states (4 atoms): 10 s on 8 vCPUs (AMD EPYC).", "rev-vdW-DF2 single points on 3 structures in our DFT code, with a search for lower electronic states (68 atoms): 1,419 s on 16 vCPUs (Intel Xeon).", "RPBE single points on 3 structures in our DFT code, with a search for lower electronic states (68 atoms): 885 s on 16 vCPUs (AMD EPYC).", "r²SCAN+rVV10 force constants by finite differences in our DFT code, 4 runs (64 to 68 atoms): 265 to 3,217 s each on 16 vCPUs (AMD EPYC, Intel Xeon, Intel Xeon 6975P-C).", "r²SCAN+rVV10 force constants by finite differences in our DFT code (4 atoms): 55 s on 8 vCPUs (AMD EPYC)."]}